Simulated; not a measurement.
{"formula": "Rb2PuSe3", "space_group": "C2/m", "property": "electric field gradients and quadrupole couplings", "method": {"name": "r²SCAN+rVV10", "program": "dft", "known_error": "In our tests on 74 crystals, none a known magnet or with a U, 83 quadrupole couplings lay typically 10% from the measured ones, but small ones can be far off, and in four salts with nearly degenerate d orbitals Fe's Mössbauer splittings were mostly 1.6 to 3 times too large."}, "notes": ["The gradients are for atoms at rest. Vzz is the tensor's principal value of largest size. A coupling is the size of eQVzz/h, for the isotope's tabulated quadrupole moment Q (Stone, IAEA, INDC(NDS)-0833, 2021). A site's number counts its element's sites in the structure's order.", "Spin–orbit coupling is left out, which can move the gradients at and beside Pu. In our tests it moved some heavy elements' by next to nothing, and Bi's in Bi₂Se₃ by over half.", "The gradients are those of the magnetic state, whose order, uneven filling of the orbitals or slight distortion can give a site a gradient or an asymmetry that the structure's symmetry forbids. Where it makes a site's atoms differ, the largest is given. An NQR line leaves out the hyperfine field of that order, which would split it.", "The remaining notes are on the crystal's structure and ground state.", "A partly filled 5f shell has several states in r²SCAN, and a calculation can end in one that is up to 0.1 eV per atom above the lowest, with another gap and another ranking of the magnetic orders.", "r²SCAN puts the filled 5f levels of plutonium too high and the empty ones too low, so the real gap may be much wider than r²SCAN's.", "The ground state's two gaps alone don't show whether spin–orbit coupling has inverted the bands.", "With spin–orbit coupling a gap in r²SCAN+rVV10 is usually too narrow, unless the bands are inverted, so it needn't be nearer the real one than the gap without.", "r²SCAN+rVV10 can choose the wrong magnetic order, or give one to a crystal that really has none."], "caution": "The crystal's structure or ground state is in some doubt; see the notes after the results.", "structure": {"cell": {"a": 7.612, "b": 13.293, "c": 8.248, "beta": 108.5}, "sites": [["Rb", "2a", 0, 0, 0], ["Rb", "2d", 0, 0.5, 0.5], ["Rb", "4g", 0, 0.3498, 0], ["Pu", "4h", 0, 0.168, 0.5], ["Se", "4i", 0.1873, 0, 0.6964], ["Se", "8j", 0.2404, 0.191, 0.2964]], "relaxed_in": "r²SCAN+rVV10", "starting_structure": "a calculated one from the Alexandria database"}, "values": {"sites": {"Rb1": {"Vzz_1e21_V_per_m2": -7.59, "asymmetry": 0.36, "Vzz_axis": "at 15° to its shortest bond (to Se)", "isotope": "87Rb", "quadrupole_coupling_size_MHz": 24.5, "highest_NQR_line_MHz": 12.5}, "Rb2": {"Vzz_1e21_V_per_m2": 4.82, "asymmetry": 0.25, "Vzz_axis": "at 68° to its shortest bond (to Se)", "isotope": "87Rb", "quadrupole_coupling_size_MHz": 15.6, "highest_NQR_line_MHz": 7.85}, "Rb3": {"Vzz_1e21_V_per_m2": -5.34, "asymmetry": 0.34, "Vzz_axis": "at 40° to its shortest bond (to Se)", "isotope": "87Rb", "quadrupole_coupling_size_MHz": 17.2, "highest_NQR_line_MHz": 8.79}, "Pu": {"Vzz_1e21_V_per_m2": null}, "Se1": {"Vzz_1e21_V_per_m2": -7.21, "asymmetry": 0.07}, "Se2": {"Vzz_1e21_V_per_m2": -4.24, "asymmetry": 0.26}}}, "ground_state": {"method": "r²SCAN+rVV10", "program": "dft", "energy_above_hull_meV_per_atom": 6, "magnetic_order": "ferromagnetic", "kind_of_order_is_decided_in_this_method": false}, "notes_on_the_results": {"notes": ["In 10²¹ V/m², Vzz comes out as −11.6 (asymmetry 0.39) at Pu. That isn't given as a value, since the f shell may be partly filled, and this calculation can't be relied on for which of its orbitals are filled.", "The remaining notes are on the crystal's structure and ground state.", "The ground state's moments on plutonium are the spins alone, without the orbital moments that spin–orbit coupling brings. The real moments on plutonium, and their order, may be quite different, or they may vanish.", "The magnetic order is undecided, since the states that were compared may fill their orbitals differently."]}, "run_times": {"this_property": ["r²SCAN+rVV10 single point with electric field gradients (12 atoms, 100 k-points, spin-polarised): 4.0 min on 16 vCPUs (AMD EPYC)."]}}